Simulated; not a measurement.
{"formula": "CaZnF4", "space_group": "I4_1/a", "property": "point defect", "of": {"defect": "La on Ca's site"}, "method": {"name": "r²SCAN supercell at one k-point, searched from several starting structures in PBEsol, corrected for its size, and set against HSE06's band edges", "program": "VASP 6.6.1, with our DFT code for the band edges and the permittivity, and pydefect 0.10.1 for the correction", "known_error": "Twenty donors' levels were 0.15 eV from measured ones on average, but the seven deeper than 0.1 eV were 0.4 off and the worst 1.4; formation energies were 0.5 eV off for Schottky and Frenkel pairs, nearly all in halides, and a like calculation of neutral oxygen vacancies was 0.8 eV off."}, "notes": ["Charges from +1 to −1 were calculated, in a supercell of 60 atoms whose images lie 10.0 Å apart. There, at one mean-value k-point, away from Γ, VASP relaxed eleven defect structures with PBEsol, and then, with r²SCAN, the best at each charge that the defect held. A relaxation stops, often at its first step in the second functional, once it is predicted to gain under 4 meV more in the first or 8 meV in the second, and that gain is counted. One that runs out of steps may have up to 50 meV left. The size correction (after Kumagai and Oba) uses a static permittivity of 10.9 to 13.0 by axis.", "This La has its usual valence at a charge of +1, so at −1 the last electrons may be trapped on the host's atoms beside it. Only the nearest neighbours are listed, so longer bonds may be left out. HSE06 often makes so wide a gap too narrow, by a few tenths of an eV or, in the widest, by over 2 eV, so levels may lie further from one edge or both than is given, and one just inside the true gap may be missed. The edges' error also passes into the formation energies of charged states, and of those with a shallow or localised carrier.", "The remaining notes are on the crystal's structure and ground state.", "The gap of a halide in r²SCAN is typically 25 to 35% too narrow, by our tests."], "caution": "Some of these results are doubtful; see the notes after them.", "structure": {"origin_choice": 2, "cell": {"a": 5.256, "c": 10.988}, "sites": [["Ca", "4a", 0, 0.25, 0.125], ["Zn", "4b", 0, 0.25, 0.625], ["F", "16f", 0.1795, 0.0095, 0.2857]], "relaxed_in": "r²SCAN", "starting_structure": "a measured one from the Crystallography Open Database"}, "values": {"host_band_gap_eV": 7.75, "stable_charges": [1], "further_charges_may_be_stable": true, "transition_levels": [], "formation_energy_with_fermi_level_at_valence_band_top_eV": {"+1": -4.94}, "formation_energy_with_fermi_level_in_mid_gap_eV": -1.07, "growth_for_these_energies": {"favours_the_defect": "most", "chemical_potentials_from_elements_at_0_K_eV": {"La": -6.37, "Ca": -4.96}, "in_equilibrium_with": ["the phases into which the crystal would decompose, in its place", "elemental Zn", "solid CaF₂ from the Materials Project", "solid ZnF₂ from the Materials Project", "solid LaF₃ from the Materials Project"]}}, "ground_state": {"method": "r²SCAN", "program": "our DFT code", "energy_above_hull_meV_per_atom": 13, "magnetic_order": "none"}, "notes_on_the_results": {"notes": ["Aligned by the mean electrostatic potential, HSE06's valence-band top lies 1.22 eV below r²SCAN's, and its conduction-band bottom 0.50 eV above r²SCAN's, whose gap is 6.03 eV with the supercell's settings. Unless it is said below, a deep level stays put while those edges move, so its depth changes by that edge's shift.", "At a charge of +1, it has 8 F at 2.37 to 2.44 Å, where Ca had 8 F at 2.32 to 2.37 Å. At a charge of −1, it has 8 F at 2.37 to 2.44 Å, where Ca had 8 F at 2.32 to 2.37 Å, and one F atom has moved 1.4 Å off its site.", "These energies put the crystal 13 meV per atom above its competing phases of other formulas, which is within the functional's error, so it is taken as level with them, which narrows the chemical potentials' range or fixes them.", "The following capture's numbers are only for information, and aren't settled, since the energy of one of its two charges isn't. At a charge of 0 the defect can capture a hole from the valence-band top, which frees 6.85 eV. The atoms then move, by 3.7 amu^½ Å in mass-weighted distance, and give 1.85 eV to phonons, so the emission peaks at 5.00 eV. Of that relaxation, 0.80 eV is the correction for the cell's size, mostly for the ions' polarisation beyond it. The motion and its forces are only those within the cell. By the forces that set off that motion, the phonons' mean energy is 45 meV, and so the Huang–Rhys factor is 41. That makes the band 0.68 eV wide at half its height in the cold, and 0.81 eV at 300 K. The two states' parabolas cross 3.4 eV up, which is the classical barrier to capture without light. Any error in HSE06's gap passes into these energies. This capture is at the level (+1/0), 6.85 eV above the valence-band top and 0.90 eV below the conduction-band bottom. That isn't among the levels above, since the state at a charge of 0 misses being stable by 0.21 eV where it comes nearest. In that state the electron traps itself. 99% of its orbital is on one La. The La's 8 bonds to F, of 2.37 to 2.44 Å, lengthen by between 0.11 and 0.18 Å.", "Where La has a partly filled d or f shell, its levels are less sure, since r²SCAN misplaces such a shell. At a charge of −1 the extra electrons spread widely from each of the search's usual starting structures that settled in PBEsol, whose conduction band lies too low. So four distorted starting structures were relaxed again at a k-point where that band lies 0.88 eV higher. The lowest structure that kept those electrons localised was relaxed in r²SCAN at the usual k-point, and kept them there too.", "At a charge of −1, but for the move of the conduction-band bottom to HSE06's, electrons are bound hardly more deeply than in the perfect crystal, if at all, and may lie on the host. So that charge isn't counted. Whether a charge more negative than +1 is stable isn't known, since that turns on an energy that this method can't give.", "These numbers aren't settled, and are only for information. With the Fermi level at the valence-band top, the formation energy came out at 1.91 eV at a charge of 0 and 8.34 eV at −1. Counted from the valence-band top, the runs put the level (+1/−1) at 6.64 eV.", "F₂ is taken as no richer than at 1000 K and 1 bar, and all else is at 0 K. With the Fermi level less than 4.94 eV above the valence-band top its energy is below zero, so it would form until it had pushed the Fermi level back.", "The remaining notes are on the crystal's structure and ground state.", "Learned potentials relaxed some other structures of this formula and put them higher, and DFT didn't calculate them, so one may still be lower."]}, "run_times": {"this_property": ["Our DFT code, r²SCAN single point (12 atoms, 75 k-points): 7 s on 4 vCPUs (AMD EPYC).", "Our DFT code, HSE06 single point (12 atoms, 32 k-points): 13 s on 16 vCPUs (AMD EPYC).", "Our DFT code, r²SCAN single point with band energies (12 atoms, 128 k-points, bands at 4 k-points): 6 s on 4 vCPUs (AMD EPYC).", "Our DFT code, r²SCAN DFPT Γ-point phonons, permittivity and Born charges with their ground state (12 atoms, 75 k-points, further k-points of its own for the field's response): 14 s on 16 vCPUs (AMD EPYC).", "pydefect, finite-size charge corrections, 18 runs: 2 to 3 s each on 4 vCPUs (Intel Xeon), summing to 40 s.", "Its runs, timed or not, include those on the perfect crystal, and any on an element, but not those behind its hull of competing phases."]}}